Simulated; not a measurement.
{"formula": "LaNi2Ir", "space_group": "R3m", "property": "plasma frequency and Fermi velocity", "method": {"name": "r²SCAN", "program": "The DFT code and BoltzTraP2 26.3.1", "known_error": "In our tests on 28 metals, its plasma frequencies missed the measured ones by 13% in the median and were mostly too high, most of all in the magnets Fe and FeSn, at 1.7 and 2.6 times the measured."}, "notes": ["BoltzTraP2 interpolated the bands from 786 irreducible k-points. The sums over the Fermi surface are at 300 K, without spin–orbit coupling. The plasma frequency is Drude's, unscreened. All electrons are taken to have one mean free path λ, which isn't calculated. Correlations that make electrons heavier are left out."], "values": {"plasma_frequency_eV": 3.51, "rms_fermi_velocity_1e5_m_per_s": 3.64, "resistivity_times_mean_free_path_1e-16_ohm_m2": 15.8, "lowest_plasma_frequency_eV": 2.34, "highest_plasma_frequency_eV": 3.97, "resistivity_times_mean_free_path_along_best_axis_1e-16_ohm_m2": 12.8, "resistivity_times_mean_free_path_along_worst_axis_1e-16_ohm_m2": 30.1}, "structure": {"cell": {"a": 4.234, "c": 14.585}, "sites": [["La", "3a", 0, 0, 0], ["Ni", "3a", 0, 0, 0.1814], ["Ni", "3a", 0, 0, 0.4886], ["Ir", "3a", 0, 0, 0.8132]], "relaxed_in": "r²SCAN", "starting_structure": "a calculated one from the Alexandria database"}, "ground_state": {"method": "r²SCAN", "program": "dft", "energy_above_hull_meV_per_atom": 80, "magnetic_order": "none"}, "notes_on_the_results": {"notes": ["The plasma frequency is 3.97 eV in the ab plane and 2.34 along c, with a root mean square of 3.51. On their own k-mesh, these sums have 0.67 states per eV and atom at the Fermi level.", "The resistivity times λ is 12.8 × 10⁻¹⁶ Ω m² in the ab plane and 30.1 along c, with a harmonic mean of 15.8."]}, "run_times": {"this_property": ["r²SCAN single point with band energies, 4 runs (4 atoms, 675 k-points): from 17 s (bands at 146 k-points) to 40 s (bands at 320 k-points) on 4 vCPUs (Intel Xeon), summing to 1.9 min.", "r²SCAN single point with band energies (4 atoms, 675 k-points, bands at 786 k-points): 12 s on 16 vCPUs (Intel Xeon).", "BoltzTraP2, band interpolation and Boltzmann transport, 3 runs (4 atoms, 3 bands): from 5 s (146 irreducible k-points) to 7 s (786 irreducible k-points) on 4 vCPUs (AMD EPYC), summing to 17 s.", "Together these used 12 vCPU-minutes."]}}